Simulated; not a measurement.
{"formula": "Sr3MgPtO6", "space_group": "R-3c", "property": "point defect", "of": {"defect": "Sr on Mg's site"}, "method": {"name": "r²SCAN supercell at one k-point, searched from several starting structures in PBEsol, corrected for its size, and set against HSE06's band edges", "program": "VASP 6.6.1, with our DFT code for the band edges and the permittivity, and pydefect 0.10.1 for the correction"}, "notes": ["Charges from +2 to −2 were calculated, in a supercell of 66 atoms whose images lie 9.6 Å apart. There, at one mean-value k-point, away from Γ, VASP relaxed 19 defect structures with PBEsol, and then, with r²SCAN, the best at each charge that the defect held. A relaxation stops, often at its first step in the second functional, once it is predicted to gain under 4 meV more in the first or 8 meV in the second, and that gain is counted. One that runs out of steps may have up to 50 meV left. The size correction (after Kumagai and Oba) uses a static permittivity of 11.6 to 11.9 by axis.", "The band edges are HSE06's, by our DFT code, 4.5 eV apart. Aligned by the mean electrostatic potential, HSE06's valence-band top lies 0.89 eV below r²SCAN's, and its conduction-band bottom 0.49 eV above r²SCAN's, whose gap is 3.11 eV with the supercell's settings. These values leave out spin–orbit coupling, which narrows the ground state's gap by 0.07 eV. Unless it is said below, a deep level stays put while those edges move, so its depth changes by that edge's shift.", "The remaining notes are on the crystal's structure and ground state.", "In our tests on compounds of Rh, Ir, Pd, Pt or Au with oxygen or a halogen, the gap in r²SCAN was typically 30 to 50% narrower than HSE06's, which may itself be too wide."], "caution": "Some of these results are doubtful; see the notes after them.", "values": {"stable_charges": null, "transition_levels": null, "formation_energy_with_fermi_level_at_valence_band_top_eV": null, "formation_energy_with_fermi_level_in_mid_gap_eV": null}, "structure": {"cell": {"a": 9.637, "c": 11.114}, "sites": [["Sr", "18e", 0.3655, 0, 0.25], ["Mg", "6a", 0, 0, 0.25], ["Pt", "6b", 0, 0, 0], ["O", "36f", 0.0211, 0.1724, 0.3841]], "relaxed_in": "r²SCAN", "starting_structure": "a measured one from the Crystallography Open Database"}, "ground_state": {"method": "r²SCAN", "program": "our DFT code", "energy_above_hull_meV_per_atom": 0, "magnetic_order": "none"}, "notes_on_the_results": {"notes": ["The defect's levels aren't settled, since at a charge of −1 and −2 a run didn't finish or didn't settle.", "The study goes on without counting those runs of the defect, so none of the numbers below is settled. As the Fermi level rises through the gap, the defect's charge goes from +1 to 0, then −1, then −2. (+1/0) lies 0.36 eV above the valence-band top and 4.13 eV below the conduction-band bottom: its hole traps itself on a single Pt (one with 6 O neighbours). That comes from the closed shell's own orbital, counted from the band edge, which avoids the self-interaction that spreads such a carrier. This level moves with that edge, so HSE06's shift is no part of its depth. This study doesn't try the perfect crystal, which may trap a hole as deeply by itself. (0/−1) lies 3.45 eV above the valence-band top and 1.04 eV below the conduction-band bottom. (−1/−2) lies 3.58 eV above the valence-band top and 0.91 eV below the conduction-band bottom.", "At a charge of 0, it has 6 O at 2.40 Å and 2 Pt at 2.86 Å, where Mg had 6 O at 2.16 Å and 2 Pt at 2.78 Å. At a charge of −1, with one unpaired electron and 55% of the atoms' spin on one Pt, it has 6 O at 2.39 to 2.43 Å and 2 Pt at 2.82 to 2.88 Å, where Mg had 6 O at 2.16 Å and 2 Pt at 2.78 Å. At a charge of −2, with two unpaired electrons and 55% of the atoms' spin on two Pt, it has 6 O at 2.38 to 2.43 Å and 2 Pt at 2.83 to 2.88 Å, where Mg had 6 O at 2.16 Å and 2 Pt at 2.78 Å. At a charge of +1 the defect has the trapped hole. 52% of its orbital is on one Pt, with 37% in all on four O nearby. The Pt's 6 bonds to O, of 2.01 to 2.07 Å, shorten by between 0.01 and 0.08 Å.", "Formation energy, not settled: 0.63 eV with the Fermi level in mid-gap (0.28 eV at the valence-band top and −1.32 eV at the conduction-band bottom), under the conditions of growth that favour the defect most, with chemical potentials, counted from the elements at 0 K, of −4.85 eV for Sr and −4.92 eV for Mg, in equilibrium with solid Sr₄PtO₆ from the Materials Project. Under the conditions that favour it least, it costs 0.47 eV more. Where the energy is below zero, the defect would form until it had moved the Fermi level.", "At a charge of −1 the defect can capture a hole from the valence-band top, which frees 3.45 eV. Its luminescence isn't settled, since its levels aren't, so these numbers are only for information. The atoms then move, by 2.8 amu^½ Å in mass-weighted distance, and give 1.42 eV to phonons, so the emission peaks at 2.02 eV. Of that relaxation, 0.27 eV is the correction for the cell's size, mostly for the ions' polarisation beyond it. The motion and its forces are only those within the cell. By the forces that set off that motion, the phonons' mean energy is 54 meV, and so the Huang–Rhys factor is 26. That makes the band 0.65 eV wide at half its height in the cold, and 0.74 eV at 300 K. The two states' parabolas cross 0.72 eV up, which is the classical barrier to capture without light. Any error in HSE06's gap passes into these energies.", "At a charge of −1 and −2 at least one starting structure didn't settle, or rearranged the whole cell, and is left out. The spin isn't settled, since with no unpaired electrons the charge of −2 lies only about 0.12 eV higher than with two.", "Each charge's spin was chosen at a k-point that splits degenerate levels, and in PBEsol unless another came close there, so a higher one may be the true one. An electron that might trap itself beside it wasn't sought. This Sr has its usual valence at a charge of 0, so at −2 the last electrons may be trapped on the host's atoms beside it. Only the nearest neighbours are listed, so longer bonds may be left out."], "on_the_method": {"known_error": "This sort of defect wasn't checked systematically, but donors' levels deeper than 0.1 eV were 0.4 eV from measured ones on average, and anion vacancies' 0.6 eV; formation energies were 0.5 eV off for Schottky and Frenkel pairs, nearly all in halides, and a like calculation of neutral oxygen vacancies was 0.8 eV off."}}, "run_times": {"this_property": ["Our DFT code, r²SCAN single point (22 atoms, 32 k-points): 12 s on 4 vCPUs (AMD EPYC).", "Our DFT code, HSE06 single point with band energies (22 atoms, 3×3×3 k-mesh, bands at 3 k-points): 65 s on 16 vCPUs (AMD EPYC).", "Our DFT code, r²SCAN single point with band energies (22 atoms, 80 k-points, bands at 4 k-points): 21 s on 4 vCPUs (AMD EPYC).", "Our DFT code, r²SCAN DFPT Γ-point phonons, permittivity and Born charges with their ground state (22 atoms, 32 k-points, further k-points of its own for the field's response): 38 s on 16 vCPUs (AMD EPYC).", "pydefect, finite-size charge corrections, 22 runs: 2 to 4 s each on 4 vCPUs (AMD EPYC), summing to 51 s.", "Its runs, timed or not, include those on the perfect crystal, and any on an element, but not those behind its hull of competing phases."]}}